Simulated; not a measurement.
{"material": "amorphous SiO₂/largely crystalline HfO₂ with an oxide layer of 75% Th and 25% B", "family": "dipole layers between amorphous silica and largely crystalline hafnia", "design": {"dopant": "B", "codopant": "Th", "share": 75}, "added_cations_1e14_per_cm2": {"B": 1.81, "Th": 5.44}, "method": "Learned potentials made this structure. NEP89 quenched the two films, and PET-MAD relaxed them, and then, with every mass set to 25 u, melted the middle of the stack at 5000 K, held it at 3200 K for 4.5 ps, cooled it to 1400 K in 9 ps and then to 100 K, and relaxed it. r²SCAN at 500 eV (PAW, Γ point, dipole correction) then relaxed it for up to 12 steps, towards 0.12 eV/Å. Atoms tagged 0 stayed where the potentials put them, and those tagged 2 moved as one body. The undoped stacks' and crystalline oxides' values were calculated beforehand in the DFT code, with the same PAW files. A threshold shift is the vacuum step of a blank, which is the same stack with a layer of HfO₂, less this stack's.", "check_against_measurements": "This method missed its check: for six elements, differences between mean shifts were 0.32 V off, where 0.25 was allowed and predicting no change gives 0.44. That supports a large change's direction, and not its size. The other quantities are unchecked. No measured shift was compared for B. No measured shift was compared for Th.", "limits": "There is no silicon channel, gate metal or fixed charge, and the layer was put at the interface by hand. The potentials have no explicit long-range electrostatics. PET-MAD's energies favour large dipoles more than r²SCAN's do, so it probably exaggerates differences between layers. The slab's free faces can set its gap. The melt's height is fixed by an assumed volume for each oxide, which the added thickness mostly repeats.", "note": "This is one small glass. Its step scatters from glass to glass by 0.6 to 1.2 V, depending on the layer, so only the mean of many is a prediction. A state's shares are as the DFT code divides it among the atoms, and another division would give other shares.", "zero_of_the_shifts": "The blank only adds HfO₂ to HfO₂, which should shift nothing, yet its vacuum step lies 0.26 ± 0.05 V from that of the stack with no layer, for an unknown cause. So the zero of these shifts is unsure by about that much, and those from the blank were mostly more negative than the measured ones.", "threshold_shift_of_all_cells_V": {"mean": -0.376, "standard_error": 0.064, "cells": 128, "mean_from_the_stack_with_no_layer": -0.111}, "r2SCAN": {"vacuum_step_hafnia_less_silica_eV": -1.451, "slab_gap_eV": 4.159, "highest_filled_state_shares": {"O": 0.94, "Si": 0.05, "Hf": 0.0, "Th": 0.0, "B": 0.0}, "lowest_empty_state_shares": {"O": 0.39, "Si": 0.0, "Hf": 0.61, "Th": 0.0, "B": 0.0}, "threshold_shift_V": -0.137, "largest_force_left_eV_per_angstrom": 0.091, "dopants": {"B": {"effective_coordination_number": 2.96, "oxygen_bond_angstrom": 1.369, "share_of_its_oxygens_on_Si": 0.0, "share_of_its_oxygens_on_Hf": 0.33}, "Th": {"effective_coordination_number": 5.86, "oxygen_bond_angstrom": 2.333, "share_of_its_oxygens_on_Si": 0.19, "share_of_its_oxygens_on_Hf": 0.59}}, "Si_O_Si_bridges": 46, "oxygens_on_one_Si": 4, "O_O_bonds": 0}, "structure_from_the_learned_potentials": {"cell_angstrom": [10.5, 10.5, 29.0], "elements": "O Si O O Si O O O O O O O Si Si O O Si Si O O Si O O O O O O Si Si O Si Si O Si Si Si O Si O O O Si Si O O O O O Si Si O O Si Si O O O O O O Si O O O O Si O O O O Si O O O O Hf O O Hf O O O O O O O Hf O O O O O O Hf O O O O Hf O O O Hf Hf O O Hf Hf O O O O O O O O Hf O Hf O Hf Hf O Hf O Hf O Hf O Hf Hf O Hf O O Hf O Hf Hf O O Hf O Hf Th Th O O O Th O O O B O O Th B O O Th O O O O Th O", "tags": "11101010001001110000010010011111101100010101111100010010000101001011001012222211221111222121212211221211112221111112122212222121211121212221121111111111111111111111111", "positions_angstrom": [[5.131, 4.597, 9.855], [2.163, 8.369, 11.969], [8.937, 3.84, 11.875], [10.174, 3.996, 5.076], [7.488, 0.661, 11.542], [6.128, 1.006, 5.554], [7.89, 1.655, 12.753], [4.032, 7.667, 8.177], [0.287, 7.834, 7.392], [8.171, 8.088, 7.742], [3.391, 9.478, 12.285], [9.475, 1.37, 5.467], [5.433, 10.312, 6.448], [4.185, 3.409, 9.175], [9.768, 8.529, 9.712], [7.584, 1.212, 9.976], [9.619, 8.668, 8.142], [2.504, 10.096, 6.71], [2.319, 4.42, 5.454], [2.261, 8.677, 5.908], [0.765, 8.012, 5.848], [6.952, 7.12, 9.801], [1.303, 0.606, 6.337], [10.314, 9.224, 5.237], [8.391, 7.733, 11.917], [5.412, 8.695, 6.131], [7.575, 3.194, 5.378], [2.71, 3.492, 11.821], [4.862, 9.52, 11.546], [5.028, 1.972, 9.352], [6.895, 7.236, 11.4], [7.668, 3.279, 12.67], [10.253, 4.339, 9.706], [4.936, 7.294, 6.873], [5.366, 4.637, 11.467], [10.291, 4.588, 11.328], [6.409, 2.52, 7.68], [6.594, 1.3, 8.742], [6.242, 6.45, 7.32], [5.957, 0.195, 11.832], [8.523, 5.543, 8.3], [9.515, 8.786, 11.258], [10.264, 0.127, 6.121], [7.55, 3.772, 14.195], [8.258, 7.821, 15.144], [2.113, 7.363, 13.224], [6.4, 5.809, 11.977], [5.728, 8.207, 11.931], [9.132, 2.937, 5.784], [0.816, 5.0, 5.708], [6.099, 10.469, 7.931], [2.486, 7.997, 10.382], [6.217, 2.586, 6.055], [9.75, 4.507, 8.174], [6.182, 7.912, 16.632], [9.269, 3.171, 7.389], [0.504, 5.069, 7.306], [4.152, 6.164, 5.997], [0.719, 6.55, 5.144], [4.546, 9.517, 9.967], [3.755, 4.588, 6.227], [6.495, 1.791, 18.928], [2.544, 9.824, 8.302], [3.454, 4.271, 7.791], [0.517, 8.776, 11.882], [7.463, 6.754, 8.313], [6.961, 4.157, 19.924], [9.111, 0.202, 15.706], [3.888, 0.28, 6.307], [4.923, 3.544, 5.729], [3.359, 8.726, 9.199], [9.679, 10.195, 7.584], [4.992, 5.677, 14.989], [2.948, 2.365, 21.904], [0.222, 2.356, 22.099], [4.352, 7.606, 22.394], [2.98, 0.608, 23.855], [8.232, 0.608, 23.855], [0.324, 7.56, 18.297], [3.532, 8.217, 15.743], [0.216, 5.853, 22.103], [8.226, 4.107, 23.87], [1.517, 2.055, 18.458], [1.037, 5.136, 14.584], [3.787, 0.574, 20.146], [4.316, 5.876, 18.209], [9.599, 4.103, 22.394], [2.976, 4.105, 23.864], [0.541, 0.602, 23.914], [9.554, 5.926, 18.241], [2.939, 5.851, 21.907], [10.333, 9.395, 14.178], [8.189, 5.851, 21.909], [8.182, 5.839, 19.73], [8.198, 2.367, 21.908], [0.222, 9.351, 22.095], [9.031, 0.568, 20.214], [4.176, 7.633, 20.212], [1.69, 2.356, 23.486], [8.228, 7.604, 23.86], [1.737, 4.185, 19.921], [5.787, 7.611, 23.924], [5.572, 7.61, 18.536], [2.397, 9.509, 16.586], [6.944, 7.54, 20.005], [9.446, 4.075, 20.209], [4.352, 4.107, 22.394], [6.94, 2.359, 23.491], [5.468, 9.356, 22.102], [8.979, 2.609, 17.938], [1.686, 5.967, 17.949], [3.882, 4.642, 12.148], [6.606, 9.604, 18.551], [4.221, 4.15, 20.227], [2.7, 3.946, 16.357], [0.537, 7.604, 23.919], [5.562, 4.094, 18.515], [5.792, 0.607, 23.916], [9.604, 7.602, 22.391], [5.785, 4.107, 23.923], [8.208, 9.223, 19.786], [4.358, 0.609, 22.39], [2.976, 7.604, 23.861], [6.936, 5.856, 23.494], [5.473, 2.36, 22.101], [8.156, 2.404, 19.788], [5.465, 5.859, 22.108], [2.848, 9.202, 19.82], [2.946, 9.354, 21.906], [2.847, 5.852, 19.713], [7.717, 9.224, 16.482], [0.922, 7.862, 16.307], [1.688, 9.352, 23.486], [2.871, 2.437, 13.049], [8.198, 9.354, 21.907], [2.943, 2.468, 19.738], [0.534, 4.103, 23.92], [9.609, 0.603, 22.389], [6.938, 9.356, 23.488], [1.438, 9.453, 18.396], [9.476, 7.641, 20.226], [1.684, 5.851, 23.49], [6.817, 5.893, 18.095], [5.178, 0.63, 17.859], [10.319, 7.183, 13.98], [8.05, 2.292, 15.918], [9.352, 5.296, 15.359], [9.056, 8.811, 17.932], [6.564, 0.521, 16.346], [0.407, 3.931, 18.113], [1.143, 3.878, 11.88], [6.245, 3.346, 11.895], [4.251, 2.497, 18.199], [10.32, 10.286, 15.147], [4.062, 9.27, 18.158], [10.489, 3.189, 15.581], [2.961, 6.159, 15.64], [10.45, 4.515, 15.143], [3.61, 0.677, 16.356], [8.731, 10.15, 11.538], [2.358, 2.246, 15.207], [6.502, 3.681, 16.74], [2.966, 3.134, 10.24], [10.279, 6.045, 11.976], [1.027, 0.315, 15.629], [6.982, 5.852, 15.673], [1.639, 7.503, 19.945]]}, "structure_after_r2SCAN": {"cell_angstrom": [10.5, 10.5, 29.0], "elements": "O Si O O Si O O O O O O O Si Si O O Si Si O O Si O O O O O O Si Si O Si Si O Si Si Si O Si O O O Si Si O O O O O Si Si O O Si Si O O O O O O Si O O O O Si O O O O Si O O O O Hf O O Hf O O O O O O O Hf O O O O O O Hf O O O O Hf O O O Hf Hf O O Hf Hf O O O O O O O O Hf O Hf O Hf Hf O Hf O Hf O Hf O Hf Hf O Hf O O Hf O Hf Hf O O Hf O Hf Th Th O O O Th O O O B O O Th B O O Th O O O O Th O", "tags": "11101010001001110000010010011111101100010101111100010010000101001011001012222211221111222121212211221211112221111112122212222121211121212221121111111111111111111111111", "positions_angstrom": [[5.144, 4.567, 9.846], [2.212, 8.329, 11.908], [8.932, 3.77, 11.719], [10.174, 3.996, 5.076], [7.527, 0.574, 11.514], [6.128, 1.006, 5.554], [7.956, 1.59, 12.7], [4.032, 7.667, 8.177], [0.287, 7.834, 7.392], [8.171, 8.088, 7.742], [3.402, 9.475, 12.251], [9.475, 1.37, 5.467], [5.433, 10.312, 6.448], [4.195, 3.398, 9.148], [9.774, 8.493, 9.703], [7.605, 1.143, 9.957], [9.619, 8.668, 8.142], [2.504, 10.096, 6.71], [2.319, 4.42, 5.454], [2.261, 8.677, 5.908], [0.765, 8.012, 5.848], [6.917, 7.102, 9.787], [1.303, 0.606, 6.337], [10.314, 9.224, 5.237], [8.402, 7.615, 11.876], [5.412, 8.695, 6.131], [7.575, 3.194, 5.378], [2.722, 3.39, 11.752], [4.885, 9.492, 11.534], [5.046, 1.964, 9.358], [6.892, 7.18, 11.386], [7.713, 3.206, 12.578], [10.314, 4.308, 9.665], [4.936, 7.294, 6.873], [5.369, 4.576, 11.458], [10.331, 4.499, 11.284], [6.409, 2.52, 7.68], [6.594, 1.3, 8.742], [6.242, 6.45, 7.32], [5.991, 0.152, 11.838], [8.523, 5.543, 8.3], [9.532, 8.672, 11.262], [10.264, 0.127, 6.121], [7.711, 3.698, 14.096], [8.621, 7.636, 15.032], [2.278, 7.25, 13.082], [6.39, 5.757, 11.968], [5.735, 8.166, 11.919], [9.132, 2.937, 5.784], [0.816, 5.0, 5.708], [6.099, 10.469, 7.931], [2.511, 7.982, 10.331], [6.217, 2.586, 6.055], [9.75, 4.507, 8.174], [6.608, 7.722, 16.543], [9.269, 3.171, 7.389], [0.504, 5.069, 7.306], [4.152, 6.164, 5.997], [0.719, 6.55, 5.144], [4.58, 9.508, 9.953], [3.755, 4.588, 6.227], [6.973, 1.682, 18.761], [2.544, 9.824, 8.302], [3.454, 4.271, 7.791], [0.55, 8.659, 11.848], [7.463, 6.754, 8.313], [7.507, 3.951, 19.838], [9.555, 0.059, 15.702], [3.888, 0.28, 6.307], [4.923, 3.544, 5.729], [3.382, 8.738, 9.183], [9.679, 10.195, 7.584], [5.27, 5.323, 14.973], [3.502, 2.157, 21.757], [0.777, 2.149, 21.952], [4.906, 7.398, 22.247], [3.535, 0.4, 23.708], [8.786, 0.401, 23.708], [0.817, 7.369, 18.212], [3.948, 7.983, 15.571], [0.77, 5.645, 21.956], [8.78, 3.9, 23.723], [1.938, 1.792, 18.471], [1.36, 4.972, 14.529], [4.356, 0.366, 19.975], [4.823, 5.66, 18.08], [10.153, 3.896, 22.247], [3.53, 3.897, 23.718], [1.096, 0.394, 23.767], [10.085, 5.711, 18.13], [3.494, 5.643, 21.76], [10.725, 9.243, 14.165], [8.744, 5.643, 21.762], [8.705, 5.632, 19.591], [8.753, 2.159, 21.762], [0.777, 9.144, 21.948], [9.534, 0.368, 20.06], [4.706, 7.436, 20.085], [2.244, 2.148, 23.34], [8.783, 7.396, 23.713], [2.278, 3.996, 19.757], [6.342, 7.403, 23.777], [6.073, 7.382, 18.443], [2.884, 9.283, 16.469], [7.48, 7.339, 19.884], [9.992, 3.849, 20.068], [4.906, 3.9, 22.247], [7.495, 2.151, 23.344], [6.023, 9.148, 21.955], [9.453, 2.474, 17.758], [2.196, 5.824, 17.846], [3.878, 4.551, 12.121], [7.079, 9.443, 18.456], [4.762, 3.939, 20.106], [2.818, 3.684, 16.364], [1.092, 7.397, 23.772], [6.096, 3.844, 18.433], [6.346, 0.4, 23.77], [10.158, 7.394, 22.244], [6.339, 3.9, 23.776], [8.708, 9.026, 19.637], [4.912, 0.402, 22.243], [3.531, 7.396, 23.714], [7.49, 5.649, 23.347], [6.028, 2.152, 21.954], [8.689, 2.208, 19.624], [6.02, 5.651, 21.961], [3.353, 8.997, 19.68], [3.501, 9.147, 21.759], [3.375, 5.657, 19.583], [8.141, 9.052, 16.374], [1.358, 7.657, 16.198], [2.243, 9.144, 23.339], [2.974, 2.266, 12.892], [8.753, 9.147, 21.76], [3.441, 2.255, 19.602], [1.089, 3.895, 23.773], [10.163, 0.396, 22.242], [7.493, 9.148, 23.341], [1.919, 9.238, 18.292], [10.012, 7.457, 20.084], [2.239, 5.644, 23.344], [7.313, 5.679, 18.001], [5.623, 0.438, 17.748], [10.637, 7.025, 13.975], [8.462, 2.141, 15.752], [9.653, 4.958, 15.298], [9.508, 8.583, 17.792], [6.989, 0.333, 16.215], [0.921, 3.722, 17.97], [1.144, 3.729, 11.856], [6.254, 3.282, 11.88], [4.705, 2.316, 18.035], [10.748, 10.126, 15.136], [4.53, 9.041, 18.007], [10.86, 2.895, 15.281], [3.298, 5.921, 15.628], [10.787, 4.252, 14.988], [4.068, 0.464, 16.228], [8.746, 10.039, 11.559], [2.751, 2.003, 15.079], [6.959, 3.513, 16.612], [2.949, 3.109, 10.162], [10.345, 5.938, 11.964], [1.479, 0.121, 15.583], [7.293, 5.665, 15.55], [2.168, 7.301, 19.861]]}, "run_times": ["melt and quench of 2 cells with the learned potential PET-MAD, 64 runs (167 atoms): 2,367 to 5,486 s each on 4 vCPUs (AMD EPYC, Intel Xeon).", "r²SCAN relaxation, 128 runs (167 atoms): 151 to 1,305 s each on 16 vCPUs (AMD EPYC, Intel Xeon).", "HSE06 single point, 4 runs (167 atoms): 779 to 1,494 s each on 16 vCPUs (AMD EPYC, Intel Xeon)."]}